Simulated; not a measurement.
{"formula": "Li2ZrF6", "space_group": "P2_1/c", "property": "band gap", "method": {"name": "HSE06, without phonons or spin–orbit coupling, but for the values that name the coupling", "program": "dft"}, "notes": ["HSE06's band edges were sought on its k-mesh, at points where the ground state's bands lie at or near their edges, and where its own levels pointed to a narrower gap. So a place that symmetry doesn't fix is usually taken from those bands, and is only rough.", "Coordinates of k are in the reciprocal axes of the conventional cell.", "The remaining notes are on the crystal's structure and ground state.", "The measured crystal that matches it was made under high pressure, and may be only metastable at normal pressure."], "structure": {"cell": {"a": 7.444, "b": 4.904, "c": 10.898, "beta": 107.04}, "sites": [["Li", "4e", 0.0369, 0.0339, 0.1601], ["Li", "4e", 0.4078, 0.0021, 0.8057], ["Zr", "4e", 0.2547, 0.0115, 0.5015], ["F", "4e", 0.0454, 0.7292, 0.0428], ["F", "4e", 0.1024, 0.6343, 0.8237], ["F", "4e", 0.2472, 0.1388, 0.902], ["F", "4e", 0.249, 0.2582, 0.1546], ["F", "4e", 0.3993, 0.7296, 0.1541], ["F", "4e", 0.4549, 0.686, 0.9259]], "relaxed_in": "r²SCAN", "starting_structure": "a measured one from the Crystallography Open Database"}, "values": {"band_gap_eV": 8.61, "gap_type": "indirect", "valence_top_at": "Γ", "conduction_bottom_at": "near k = (0, 0.43, 0)", "least_direct_gap_eV": 8.66, "least_direct_gap_at": "near k = (0, 0.33, 0)", "band_gap_with_spin_orbit_eV": 8.6}, "ground_state": {"method": "r²SCAN", "program": "dft", "energy_above_hull_meV_per_atom": 0, "band_gap_eV": 7.05, "magnetic_order": "none"}, "notes_on_the_results": {"notes": ["The gap with spin–orbit coupling is HSE06's, less the 0.01 eV that the coupling takes from the gap in r²SCAN on this structure."], "on_the_method": {"known_error": "In our tests on 19 halides to which it gave over 6 eV, HSE06 was 2 eV narrower than the measured gap on average."}}, "run_times": {"this_property": ["HSE06 single point with band energies (36 atoms, 18 k-points, bands at 7 k-points): 33 s on 16 vCPUs (AMD EPYC).", "r²SCAN+SOC single point with band energies (36 atoms, 24 k-points, with a search for the band edges over many further k-points): 21 s on 16 vCPUs (AMD EPYC).", "Together these used 14 vCPU-minutes.", "Of these, the runs added for a study of the band edges with spin–orbit coupling (methods run: r²SCAN+SOC) used 5.6 vCPU-minutes.", "A calculation may also rest on runs that weren't added for it."]}}